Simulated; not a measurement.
{"formula": "Nd5Co19B6", "space_group": "P6/mmm", "property": "plasma frequency and Fermi velocity", "method": {"name": "r²SCAN", "program": "Our DFT code and BoltzTraP2 26.3.1", "known_error": "In our tests on 28 metals, its plasma frequencies missed the measured ones by 13% in the median and were mostly too high, most of all in the magnets Fe and FeSn, at 1.7 and 2.6 times the measured."}, "notes": ["BoltzTraP2 interpolated the bands from 273 irreducible k-points. The sums over the Fermi surface are at 300 K, without spin–orbit coupling, averaged over magnetic domains. The plasma frequency is Drude's, unscreened. All electrons are taken to have one mean free path λ, which isn't calculated. Correlations that make electrons heavier are left out.", "These are the figures of the magnetic order that is given, and can change much with that order.", "The remaining notes are on the crystal's structure and ground state.", "Nd is calculated as trivalent, with its 4f electrons held in the core, so their moment and levels are left out. Its PAW file is pslibrary's, regenerated with an added f projector that was set by agreement with VASP.", "r²SCAN puts the magnetic metals Cr, Fe and Co too low in energy beside many of their compounds, so one that has been made can seem unstable, most of all where that element is among its competing phases.", "r²SCAN can give a metal moments that are too large, or that the real one lacks, and can choose the wrong order."], "caution": "The crystal's structure or ground state is in some doubt; see the notes after the results.", "structure": {"cell": {"a": 5.121, "c": 16.457}, "sites": [["Nd", "1a", 0, 0, 0], ["Nd", "2e", 0, 0, 0.2043], ["Nd", "2e", 0, 0, 0.4086], ["Co", "3g", 0.5, 0, 0.5], ["Co", "4h", "1/3", "2/3", 0.2054], ["Co", "6i", 0.5, 0, 0.0872], ["Co", "6i", 0.5, 0, 0.3239], ["B", "2c", "1/3", "2/3", 0], ["B", "4h", "1/3", "2/3", 0.4127]], "relaxed_in": "r²SCAN", "starting_structure": "a measured one from the Crystallography Open Database"}, "values": {"plasma_frequency_eV": 1.78, "rms_fermi_velocity_1e5_m_per_s": 1.75, "resistivity_times_mean_free_path_1e-16_ohm_m2": 32.7, "lowest_plasma_frequency_eV": 1.64, "highest_plasma_frequency_eV": 1.85, "resistivity_times_mean_free_path_along_best_axis_1e-16_ohm_m2": 28.4, "resistivity_times_mean_free_path_along_worst_axis_1e-16_ohm_m2": 47.4, "spin_polarisation_of_current_percent": 27}, "ground_state": {"method": "r²SCAN", "program": "our DFT code", "energy_above_hull_meV_per_atom": 72, "magnetic_order_without_4f_moments": "ferromagnetic", "kind_of_order_is_decided_in_this_method": false}, "notes_on_the_results": {"notes": ["The plasma frequency is 1.85 eV in the ab plane and 1.64 along c, with a root mean square of 1.78.", "The resistivity times λ is 28.4 × 10⁻¹⁶ Ω m² in the ab plane and 47.4 along c, with a harmonic mean of 32.7.", "The mean plasma frequency is 1.42 eV for the majority spin and 1.08 eV for the minority spin, which add in squares. In these sums the two spins have 0.16 and 0.34 states per eV and atom, with root-mean-square velocities of 2.48 and 1.28 × 10⁵ m/s. With one relaxation time, the current's spin polarisation is 27%, in favour of the majority spin.", "The remaining notes are on the crystal's structure and ground state.", "The magnetic order is undecided, since no other order was obtained on this structure.", "A distortion to a lower symmetry strains the crystal by up to 0.3% and shifts atoms by up to 0.02 Å, which is averaged out in the structure that is given."]}, "run_times": {"this_property": ["Our DFT code, r²SCAN single point with band energies, 8 runs (30 atoms, 240 k-points, spin-polarised): from 2.4 min (bands at 50 k-points) to 5.6 min (bands at 160 k-points) on 16 vCPUs (AMD EPYC), summing to 34 min.", "BoltzTraP2, band interpolation and Boltzmann transport, 3 runs (30 atoms): from 7 s (34 bands, 50 irreducible k-points) to 8 s (35 bands, 273 irreducible k-points) on 4 vCPUs (AMD EPYC), summing to 23 s.", "Together these used 9.0 vCPU-hours."]}}